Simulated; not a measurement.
{"formula": "Sr6IrIn2", "space_group": "P2_1/c", "property": "relaxed structure and formation energy", "method": {"name": "r²SCAN", "program": "our DFT code", "known_error": "On alloys and other crystals with few anions or none in our tests, it missed measured formation enthalpies by 0.05 eV per atom and volumes by 1.5% on average. Its competing phases and elements may have used any of our builds. Put on one zero, their energies agreed within 0.13 meV per atom in nine of ten, but about one magnetic run in fifty ended in another state."}, "notes": ["A learned potential took the relaxation's first steps, and DFT finished it. No distortion of lower symmetry was looked for, except any that an order of spins or orbitals brings, so the crystal may be unstable against one.", "The values with spin–orbit coupling rest on a further run, with no atom moved and the spins started along c. All the others leave it out. In our tests on six compounds, our DFT code and VASP differed by 0.01 eV per atom on average in the coupling's effect on the formation energy.", "The hull is built from a list of measured and predicted phases of these elements, in the same method. Most of those were relaxed by a learned potential and then loosely by DFT, which in a few left the potential's cell as it was.", "In our tests the cohesive energies of 22 transition metals missed by 0.4 eV per atom on average, and a compound carries its elements' errors in proportion.", "The states at the Fermi level are averaged over about 0.1 eV.", "A label such as Sr1 counts that element's sites, in the structure's order.", "The formation energy is relative to fcc Sr (ferromagnetic in r²SCAN, unlike the real metal; the moments lower that metal by about 8 meV per Sr atom), fcc Ir and tetragonal In.", "Our list of phases has no other structure of this formula, so none was compared.", "r²SCAN can give a metal moments that are too large, or that the real one lacks, and can choose the wrong order."], "structure": {"cell": {"a": 7.415, "b": 9.074, "c": 13.129, "beta": 123.53}, "sites": [["Sr", "4e", 0.139, 0.033, 0.2512], ["Sr", "4e", 0.2017, 0.7035, 0.0585], ["Sr", "4e", 0.3836, 0.1573, 0.0548], ["Ir", "2a", 0, 0, 0], ["In", "4e", 0.2919, 0.1104, 0.7411]], "relaxed_in": "r²SCAN", "before_relaxation": {"source": "a calculated one from the Alexandria database", "space_group": "P2_1/c", "cell": {"a": 7.326, "b": 9.229, "c": 13.001, "beta": 123.33}, "sites": [["Sr", "4e", 0.144, 0.0331, 0.2556], ["Sr", "4e", 0.1974, 0.7042, 0.0596], ["Sr", "4e", 0.3914, 0.1547, 0.055], ["Ir", "2a", 0, 0, 0], ["In", "4e", 0.2976, 0.1146, 0.7385]]}}, "values": {"formation_energy_eV_per_atom": -0.319, "energy_above_hull_meV_per_atom": 65, "cohesive_energy_eV_per_atom": 2.84, "band_gap_eV": 0.0, "states_at_fermi_level_per_eV_per_atom": 0.54, "unenhanced_sommerfeld_coefficient_mJ_per_K2_per_mol_of_atoms": 1.28, "density_g_per_cm3": 4.27, "volume_Å3_per_atom": 40.91, "magnetic_order": "ferromagnetic", "kind_of_order_is_decided_in_this_method": true, "net_moment_μB_per_formula_unit": 0.95, "formation_energy_with_spin_orbit_eV_per_atom": -0.305, "band_gap_with_spin_orbit_eV": 0.0, "states_at_fermi_level_with_spin_orbit_per_eV_per_atom": 0.58, "dimensions_of_bonding": 3, "is_polar": false, "nearest_neighbours_Å": {"Sr–Ir": 2.88, "Sr–In": 3.43}, "neighbours": {"Sr1": "1 Ir at 2.88 Å and 2 In at 3.46 and 3.50 Å", "Sr2": "1 Ir at 2.97 Å and 3 In (1 at 3.54, 1 at 3.60 and 1 at 3.70 Å)", "Sr3": "1 Ir at 2.90 Å and 3 In (1 at 3.43, 1 at 3.57 and 1 at 3.81 Å)", "Ir": "6 Sr (2 at 2.88, 2 at 2.90 and 2 at 2.97 Å) [octahedron, angles 84 to 96°]", "In": "8 Sr at 3.43 to 3.81 Å"}, "shortest_distances_of_other_pairs_Å": {"Sr–Sr": 3.94}, "lowest_mixture_of_other_formulas": [{"formula": "Sr28In11", "space_group": "Imm2", "share_of_atoms": 0.754, "formation_energy_eV_per_atom": -0.388, "structure_is_from": "the Materials Project"}, {"formula": "SrIr", "space_group": "P6_3/mmc", "share_of_atoms": 0.222, "formation_energy_eV_per_atom": -0.361, "structure_is_by_analogy": true}, {"formula": "Sr3In2", "space_group": "C2/c", "share_of_atoms": 0.024, "formation_energy_eV_per_atom": -0.484, "structure_is_by_analogy": true}], "energy_above_that_mixture_meV_per_atom": 65}, "run_times": {"relaxation_and_ground_state": ["The learned potential PET-MAD, first guess at the structure, which DFT may not use (18 atoms): 16 s on 4 vCPUs (AMD EPYC).", "Our DFT code, r²SCAN single point (18 atoms, 18 k-points, spin-polarised): 1.8 min on 4 vCPUs (Intel Xeon).", "Our DFT code, r²SCAN single point, 18 runs (light settings): from 6 s (18 atoms, 54 k-points) to 4.7 min (36 atoms, 24 k-points, spin-polarised) on 16 vCPUs, summing to 24 min.", "Our DFT code, r²SCAN relaxation, 4 runs (spin-polarised): from 46 s (18 atoms, 48 k-points, 6 steps) to 12 min (36 atoms, 72 k-points, 6 steps) on 16 vCPUs, summing to 16 min.", "Our DFT code, r²SCAN single point with band energies (18 atoms, 144 k-points, bands at 127 k-points, spin-polarised): 3.4 min on 16 vCPUs (Intel Xeon).", "Our DFT code, r²SCAN single point with density of states (18 atoms, 36 k-points, 288-point k-mesh for the density of states, spin-polarised): 2.9 min on 16 vCPUs (Intel Xeon).", "Our DFT code, r²SCAN+SOC single point with density of states (18 atoms, 36 k-points, 288-point k-mesh for the density of states): 7.7 min on 16 vCPUs (Intel Xeon).", "Together these used 15 vCPU-hours."]}}